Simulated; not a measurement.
{"formula": "TaW", "space_group": "P-1", "property": "relaxed structure and formation energy", "method": {"name": "r²SCAN", "program": "dft", "known_error": "On alloys and other crystals with few anions or none in our tests, it missed measured formation enthalpies by 0.05 eV per atom and volumes by 1.5% on average. Its competing phases and elements may have used any of our builds. Put on one zero, their energies agreed within 0.13 meV per atom in nine of ten, but about one magnetic run in fifty ended in another state."}, "notes": ["A learned potential took the relaxation's first steps, and DFT finished it. No distortion of lower symmetry was looked for, except any that an order of spins or orbitals brings, so the crystal may be unstable against one.", "The values with spin–orbit coupling rest on a further run, with no atom moved. All the others leave it out.", "The hull is built from a list of measured and predicted phases of these elements, in the same method. Most of those were relaxed by a learned potential and then loosely by DFT, which in a few left the potential's cell as it was.", "In our tests the cohesive energies of 22 transition metals missed by 0.4 eV per atom on average, and a compound carries its elements' errors in proportion.", "The states at the Fermi level are averaged over about 0.1 eV.", "A label such as Ta1 counts that element's sites, in the structure's order.", "The formation energy is relative to bcc Ta and bcc W."], "caution": "Some of these results are doubtful; see the notes after them.", "values": {"formation_energy_eV_per_atom": -0.07, "energy_above_hull_meV_per_atom": 37, "cohesive_energy_eV_per_atom": 8.03, "band_gap_eV": 0.0, "states_at_fermi_level_per_eV_per_atom": 0.75, "unenhanced_sommerfeld_coefficient_mJ_per_K2_per_mol_of_atoms": 1.77, "density_g_per_cm3": 18.01, "volume_Å3_per_atom": 16.82, "magnetic_order": "none", "formation_energy_with_spin_orbit_eV_per_atom": -0.067, "band_gap_with_spin_orbit_eV": 0.0, "states_at_fermi_level_with_spin_orbit_per_eV_per_atom": 0.76, "dimensions_of_bonding": 3, "is_polar": false, "nearest_neighbours_Å": {"W–W": 2.72, "Ta–W": 2.74}, "neighbours": {"Ta1 and Ta4": "6 W (4 at 2.76 to 2.84 and 2 at 3.20 to 3.28 Å) and 8 Ta at 2.79 to 3.29 Å", "Ta2": "10 W at 2.74 to 3.25 Å and 4 Ta (2 at 2.81 and 2 at 3.19 Å)", "Ta3": "6 W (2 at 2.75 to 2.76 and 4 at 3.22 to 3.30 Å) and 8 Ta at 2.79 to 3.31 Å", "W1 and W2": "8 W (4 at 2.72 to 2.80 and 4 at 3.17 to 3.27 Å) and 6 Ta (4 at 2.74 to 2.80 and 2 at 3.19 to 3.25 Å)", "W3": "10 Ta (6 at 2.75 to 2.84 and 4 at 3.22 to 3.30 Å) and 4 W (2 at 2.77 to 2.78 and 2 at 3.25 to 3.27 Å)", "W4": "8 W (6 at 2.74 to 2.80 and 2 at 3.18 to 3.25 Å) and 6 Ta at 2.83 to 3.22 Å"}, "lowest_mixture_of_other_formulas": [{"formula": "Ta4W5", "space_group": "P-3m1", "share_of_atoms": 0.75, "formation_energy_eV_per_atom": -0.113, "structure_is_by_analogy": true}, {"formula": "Ta2W", "space_group": "I4/mmm", "share_of_atoms": 0.25, "formation_energy_eV_per_atom": -0.079, "structure_is_from": "Alexandria"}], "energy_above_that_mixture_meV_per_atom": 34}, "structure": {"cell": {"a": 5.365, "b": 5.59, "c": 9.528, "alpha": 72.94, "beta": 87.27, "gamma": 80.07}, "sites": [["Ta", "2i", 0.1188, 0.3795, 0.3725], ["Ta", "2i", 0.1294, 0.126, 0.8758], ["Ta", "2i", 0.1341, 0.8767, 0.3715], ["Ta", "2i", 0.3748, 0.8738, 0.6312], ["W", "2i", 0.1233, 0.6239, 0.88], ["W", "2i", 0.3724, 0.129, 0.122], ["W", "2i", 0.3791, 0.3769, 0.6254], ["W", "2i", 0.3797, 0.6269, 0.122]], "relaxed_in": "r²SCAN", "before_relaxation": {"source": "a calculated one from the Alexandria database", "space_group": "P-1", "cell": {"a": 5.369, "b": 5.63, "c": 9.579, "alpha": 73.02, "beta": 87.22, "gamma": 79.81}, "sites": [["Ta", "2i", 0.1199, 0.3795, 0.3725], ["Ta", "2i", 0.129, 0.1258, 0.8761], ["Ta", "2i", 0.1329, 0.8762, 0.3718], ["Ta", "2i", 0.3748, 0.8737, 0.6307], ["W", "2i", 0.1236, 0.624, 0.8796], ["W", "2i", 0.3725, 0.1288, 0.1222], ["W", "2i", 0.3786, 0.3765, 0.6257], ["W", "2i", 0.3791, 0.6269, 0.1221]]}}, "notes_on_the_results": {"notes": ["The crystal lies 37 meV per atom above another structure of this formula, one from OQMD in space group Imma. That structure has a formation energy of −0.107 eV per atom and 16.8 Å³ per atom, and is listed with 4 atoms in its primitive cell. On its own mesh of k-points, that structure's gap is zero in r²SCAN.", "No lower state came from starting with parallel or opposed spins."]}, "run_times": {"relaxation_and_ground_state": ["The learned potential PET-MAD, first guess at the structure, which DFT may not use (16 atoms): 11 s on 4 vCPUs (AMD EPYC).", "r²SCAN single point (16 atoms, 32 k-points, spin-polarised): 37 s on 4 vCPUs (AMD EPYC).", "r²SCAN single point, 21 runs (16 atoms): from 12 s (144 k-points, light settings) to 36 s (144 k-points, spin-polarised, light settings) on 16 vCPUs, summing to 8.8 min.", "r²SCAN relaxation, 2 runs (16 atoms): 36 s (168 k-points, 6 steps) and 65 s (384 k-points, 5 steps) on 16 vCPUs (AMD EPYC).", "r²SCAN single point with band energies (16 atoms, 196 k-points, bands at 436 k-points): 42 s on 16 vCPUs (AMD EPYC).", "r²SCAN single point with density of states (16 atoms, 80 k-points, 640-point k-mesh for the density of states): 21 s on 16 vCPUs (AMD EPYC).", "r²SCAN+SOC single point with density of states (16 atoms, 80 k-points, 640-point k-mesh for the density of states): 1.8 min on 16 vCPUs (AMD EPYC).", "Together these used 3.6 vCPU-hours."]}}